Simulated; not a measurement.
{"title": "A matched pair for the selective deposition of Ga₂O₃: GaCl₃, with SiMe₃(NMe₂) as the inhibitor, on TiN(100) and on SiO₂", "precursor": "GaCl₃ [gallium trichloride]", "inhibitor": "SiMe₃(NMe₂) [(dimethylamino)trimethylsilane]", "co-reactant": "H₂O [water]", "series": ["Selective deposition: each precursor, after SiMe₃(NMe₂) [(dimethylamino)trimethylsilane], on two surfaces. The first is bare TiN(100), and the second is amorphous SiO₂ with 4.1 OH per nm²"], "method": "Plane-wave PAW DFT, on periodic slabs. Learned potentials quenched any glass and proposed the poses and paths, and r²SCAN+rVV10 refined the lowest, so it gives the structures, bond lengths and charges. The other functionals' energies are single points on those structures, with hybrids only where the slab has a gap. A lower pose or path may exist, and only a few sorts of first reaction were searched. On a layer those were up to three sorts at what is left of the surface, and one attack on the inhibitor.", "known_errors": "Such calculations failed our test of whether they predict a measured selectivity. A kinetic rule, which we fixed beforehand, turned their energies into a call of growth on one surface, on the other, or with no selectivity. It was right for 22 of 50 published cases (44%), where always saying “no selectivity” is right for 25. Of the 25 selective cases it got 6 and had 3 backwards, and it called 9 of the other 25 selective. Where all the functionals agreed it was right for 19 of 38. On 24 further cases it got 11, as does that same guess. This tests the slabs, the energies and that rule together, and says nothing of any one energy's accuracy. The simpler comparisons of rates that are given here weren't tested themselves, and neither they nor the methods' agreement should be read as a forecast of whether or where a film grows. Each surface is one small, ideal patch, which is taken to stay as it is. A rate is that of the most reactive site that was found, however scarce, so a face with few such sites can seem as reactive as one with many. Steps, grain boundaries, dirt, later reactions, the precursor's decomposition in the gas and the growth of nuclei are left out, so a ratio of first steps' rates isn't a film's selectivity. This method's transition states missed our check against measurements: r²SCAN+rVV10 put 18 of 19, mostly of small molecules on silicon and metals, lower against the gas than experiments do, and was off by 0.38 eV on average (76% of their mean size, or 3.7 decades in a rate at 250 °C), and rev-vdW-DF2 by 0.30 eV (59%). A second check judged r²SCAN+rVV10's mean errors by pass marks that we fixed beforehand. Its measurements are mostly of small molecules, and its desorptions mostly of weakly bound ones, near 200 K. The 55 free-energy barriers to desorption from metals were 22% off, mostly too high, which passes, but is no better than guessing one value for all (rev-vdW-DF2 was 30% off, mostly too low, and misses). Without Au and Ag r²SCAN+rVV10's error is 32%, which would miss. The 31 on bare oxides and graphite were 18% off, which passes (rev-vdW-DF2 was 29% off, and misses). The 20 prefactors of desorption were 1.5 decades off, mostly too high, which only just passes, but is no better than guessing one value for all. The 16 free-energy barriers to a first reaction on metals were 26% off, mostly too low, which misses (rev-vdW-DF2 was 26% off, mostly too low, and misses). The 14 free-energy barriers to a layer's decomposition on metals were 51% off, mostly too high, which misses, and is no better than guessing one value for all (rev-vdW-DF2 was 50% off, and misses). The worst was four times too high, in a perfect layer that left its fragments no free site, and 3 more layers gave no value. The 10 chances that a precursor reacts at a collision were 4.2 decades off, too high in 8, which misses, and is no better than guessing one value for all (rev-vdW-DF2 was 4.0 decades off, too high in 8, and misses). About half of those references are our estimates from the dose that saturates a face, whereas the calculation is for its best site. The 12 chances that H₂ or CH₄ reacts at a collision with a metal were 1.6 decades off, too high in 12, which passes (rev-vdW-DF2 was 1.0 decades off, too high in 10, and passes). The 43 full layers' densities were 27% off, which misses. On metals the outcome was right for 42 of 43 molecules that react on heating, and 18 of 27 that leave whole, which misses. Another 5 of its slowest cases hadn't ended. No rate was checked for a precursor of Mo, Ru or Hf, on a native oxide, or for any precursor on a layer. The SiO₂ slab isn't in its lowest form. The values here count from the slab as it was prepared, unless they say otherwise.", "definitions": "Energies are electronic ones, in eV, with no zero-point term. A binding energy, a top and a reaction energy count from the surface and the molecule apart, and are negative where they lie lower. A reaction's top is its highest saddle, or what stands in for one, and its products may lie higher still. Its barrier is that top above the whole molecule's bound state, as it's given. No barrier was searched between that state and the gas or a path's start, so the desorption barrier is taken as the binding's size. A reaction's values are those of the site where its path was followed, and its product may lie lower at another. A table of the fastest reaction's rates takes each method's own fastest at each temperature. But on a layer each reaction's way in from the gas was followed too, and gives the top where it's the harder step. A layer's loss counts from the intact layer, with any co-reactant apart. It's that of one of the better-held molecules, so a weaker one may go sooner, and the last ones later. A method that has no value for it is given r²SCAN+rVV10's in the fates. Those and the uptakes are a freshly dosed layer's, before any co-reactant. A star marks what is bound to the surface, and ·H a molecule or ligand that has taken up a hydrogen.", "rates": {"about": "Rates are by transition-state theory, from each named method's energies on r²SCAN+rVV10's structures, with a value for each temperature. The spread is the range of the methods' logarithms. rev-vdW-DF2 and optB88-vdW are close kin, so their agreement shows little. Gases are ideal, with their translation, rigid rotation, symmetry number and spin. Calculated vibrations are r²SCAN+rVV10's harmonic ones, of the whole molecule and of the surface's light atoms that it engages. A small imaginary one counts as real, and any under 50 cm⁻¹ is raised to that. Vibrations from the clean face are r²SCAN+rVV10's harmonic ones for the same sort of state without the inhibitor, so they leave out any entropy that crowding takes. Estimated vibrations come from a rule of ours, which turns a gas's rigid motions into soft vibrations and is fitted to calculated ones, so their prefactors are only typical ones. On 919 calculated states, most of them outside that fit, it misses the free energy's thermal part by 12% on average (about 13-fold in a rate at 280 °C), and by far more with bulky ligands, so it's shifted to match a like calculated state where there is one. Every site is taken to cover 0.2 nm², to match the calculated one, to ignore its neighbours and to trap each molecule that strikes it while it's empty. Desorption follows from that by detailed balance. “At once” marks a constant over kT/h, about 10¹³ s⁻¹, where this theory fails and no spread is given. A reaction's rate is how fast an unreacted site is converted for good, if that were its only reaction. A product can fall back until its by-product leaves, or until a further step uses it up, which is assumed to take a second. Only the time that a site spends unreacted is counted, so a rate can exceed that step's. A layer's group that leaves as a molecule counts as lost only once it's in the gas. An H atom that splits off an arriving molecule on a metal is assumed not to return. The rate includes the wait for a molecule, so it can't exceed the collisions, and methods that all reach that limit may still differ on the barrier. Tunnelling, other conformers and a weakly bound molecule's free gliding are left out, so the spread isn't the whole error. These are single steps on an ideal face, and not rates of growth.", "celsius": [150, 250, 350], "pressures_Pa": {"precursor": 10, "inhibitor": 100, "co-reactant": 100}}, "surfaces": {"TiN(100)": {"is": "bare TiN(100)", "work_function_eV": {"r²SCAN+rVV10": 2.79}}, "SiO₂": {"is": "amorphous SiO₂ with 4.1 OH per nm²", "note": "This is one patch of 1.5 nm² of one glass, whose sites differ from each other and from other patches'. It has strained small rings, and hollows about 5 Å deep.", "slab's_band_edges_from_the_vacuum_eV": {"r²SCAN+rVV10": {"highest_filled": -8.15, "lowest_empty": -1.93}, "HSE06-D3(BJ)": {"highest_filled": -9.09, "lowest_empty": -1.75}}}}, "precursor_on_the_clean_surfaces": {"TiN(100)": {"cell": "1.16 nm², 104 atoms before the gas, 3×3 k-points and 510 eV", "doubts": ["Some of these results are doubtful; see the notes after them."], "whole_molecule": {"held_by": "3 bonds between its Cl and the face's Ti", "shortest_distances_Å": {"its Cl to the face's Ti": 2.44}, "its_most_stretched_bond": "Ga–Cl, by 27%", "bader_charge_of_the_bound_molecule_e": -1.44, "binding_energy_eV": {"r²SCAN+rVV10": -3.41, "rev-vdW-DF2": -3.25, "optB88-vdW": -3.56, "spread": "0.31 eV (9%)"}, "vibrations": "calculated", "desorption": {"log10_prefactor_per_second_at_250_C": 16.2, "log10_rate_constant_per_second": {"r²SCAN+rVV10": [-23.3, -15.7, -10.6], "rev-vdW-DF2": [-21.4, -14.2, -9.3], "optB88-vdW": [-25.0, -17.1, -11.8], "spread": [3.6, 2.9, 2.5]}}}, "fastest_reaction_by_r²SCAN+rVV10_at_250_C": {"equation": "GaCl₃ → GaCl₂* + Cl*", "doubts": ["Some of these results are doubtful; see the notes after them."], "sort": "scission of its Ga–Cl bond", "lengths_at_its_top_Å": {"Ga–Cl, parting": 4.33}, "bader_charge_of_the_gas's_atoms_at_its_end_e": -1.38, "barrier_eV": {"r²SCAN+rVV10": 0.36, "rev-vdW-DF2": 0.45, "optB88-vdW": 0.5, "spread": "0.14 eV (39%)"}, "top_eV": {"r²SCAN+rVV10": -3.05, "rev-vdW-DF2": -2.8, "optB88-vdW": -3.06, "spread": "0.26 eV (9%)"}, "reaction_energy_eV": {"r²SCAN+rVV10": -3.52, "rev-vdW-DF2": -3.26, "optB88-vdW": -3.54, "spread": "0.28 eV (8%)"}, "vibrations": "calculated", "log10_prefactor_per_second_at_250_C": 11.8, "notes_on_the_results": {"doubts": ["By r²SCAN+rVV10 at 250 °C its product mostly falls back, so its rate rests on the assumed further step, and would be higher if that is quicker, as when its parts move apart on the metal or one of them desorbs.", "One of its bonds parts where no saddle was located, so its saddle is that of another stage."]}}, "log10_rate_of_the_fastest_reaction_per_site_per_second": {"r²SCAN+rVV10": [1.0, 0.8, 0.6], "rev-vdW-DF2": [-0.2, -0.2, -0.2], "optB88-vdW": [-0.5, -0.5, -0.5], "spread": [1.5, 1.3, 1.1]}, "notes_on_the_results": {"doubts": ["The bound molecule has a bond far longer than in the gas (Ga–Cl, by 27%), so it's only loosely called whole."]}}, "SiO₂": {"cell": "1.45 nm², 101 atoms before the gas, 1×1 k-points and 540 eV", "whole_molecule": {"held_by": "1 bond between its Ga and the face's O and 1 hydrogen bond between its Cl and the face's H", "shortest_distances_Å": {"its Ga to the face's O": 1.99, "its Cl to the face's H": 2.29}, "its_most_stretched_bond": "Ga–Cl, by 4%", "bader_charge_of_the_bound_molecule_e": -0.07, "binding_energy_eV": {"r²SCAN+rVV10": -1.38, "rev-vdW-DF2": -1.14, "optB88-vdW": -1.25, "HSE06-D3(BJ)": -1.35, "ωB97M-V": -1.32, "spread": "0.24 eV (17%)"}, "vibrations": "calculated", "desorption": {"log10_prefactor_per_second_at_250_C": 16.9, "log10_rate_constant_per_second": {"r²SCAN+rVV10": [1.5, 4.5, 6.5], "rev-vdW-DF2": [4.4, 6.8, 8.4], "optB88-vdW": [3.0, 5.7, 7.5], "HSE06-D3(BJ)": [1.8, 4.7, 6.7], "ωB97M-V": [2.2, 5.1, 7.0], "spread": [2.9, 2.3, 1.9]}}}, "fastest_reaction_by_r²SCAN+rVV10_at_250_C": {"equation": "O–H* + GaCl₃ → O–GaCl₂* + HCl", "sort": "exchange of its Cl with the face's O–H", "lengths_at_its_top_Å": {"O–H, parting": 1.38, "H–Cl, forming": 1.42, "Ga–O, forming": 1.86}, "barrier_eV": {"r²SCAN+rVV10": 0.8, "rev-vdW-DF2": 0.79, "optB88-vdW": 0.8, "HSE06-D3(BJ)": 0.89, "ωB97M-V": 0.94, "spread": "0.15 eV (19%)"}, "top_eV": {"r²SCAN+rVV10": -0.58, "rev-vdW-DF2": -0.35, "optB88-vdW": -0.45, "HSE06-D3(BJ)": -0.46, "ωB97M-V": -0.38, "spread": "0.23 eV (40%)"}, "reaction_energy_with_the_by_product_in_the_gas_eV": {"r²SCAN+rVV10": -0.2, "rev-vdW-DF2": -0.03, "optB88-vdW": -0.12, "HSE06-D3(BJ)": -0.16, "ωB97M-V": -0.19, "spread": "0.17 eV (85%)"}, "desorption_barrier_of_the_by_product_eV": {"r²SCAN+rVV10": 0.4, "rev-vdW-DF2": 0.33, "optB88-vdW": 0.37, "HSE06-D3(BJ)": 0.34, "ωB97M-V": 0.3, "spread": "0.10 eV (25%)"}, "vibrations": "calculated", "log10_prefactor_per_second_at_250_C": 11.9}, "log10_rate_of_the_fastest_reaction_per_site_per_second": {"r²SCAN+rVV10": [2.8, 4.1, 3.8], "rev-vdW-DF2": [3.1, 2.7, 2.2], "optB88-vdW": [3.2, 3.6, 3.0], "HSE06-D3(BJ)": [2.4, 3.6, 3.1], "ωB97M-V": [2.0, 3.0, 2.4], "spread": [1.2, 1.4, 1.6]}}}, "inhibitor_on_the_clean_surfaces": {"TiN(100)": {"cell": "1.16 nm², 104 atoms before the gas, 3×3 k-points and 510 eV", "whole_molecule": {"held_by": "1 bond between its N and the face's Ti", "shortest_distances_Å": {"its N to the face's Ti": 2.53}, "its_most_stretched_bond": "Si–N, by 3%", "bader_charge_of_the_bound_molecule_e": -0.07, "binding_energy_eV": {"r²SCAN+rVV10": -1.21, "rev-vdW-DF2": -0.98, "optB88-vdW": -1.16, "spread": "0.23 eV (19%)"}, "vibrations": "calculated", "desorption": {"log10_prefactor_per_second_at_250_C": 19.3, "log10_rate_constant_per_second": {"r²SCAN+rVV10": [6.1, 8.7, 10.4], "rev-vdW-DF2": [8.9, 10.9, 12.2], "optB88-vdW": [6.8, 9.2, 10.8], "spread": [2.8, 2.2, 1.8]}}}, "fastest_reaction_by_r²SCAN+rVV10_at_250_C": {"equation": "SiMe₃(NMe₂) → C₅H₁₄NSi* + H*, by C–H scission, on the face's metal atoms", "doubts": ["Some of these results are doubtful; see the notes after them."], "sort": "scission of one of its C–H bonds on the face's metal atoms", "lengths_at_its_top_Å": {"C–H, parting": 1.67}, "bader_charge_of_the_gas's_atoms_at_its_end_e": -1.1, "barrier_eV": {"r²SCAN+rVV10": 1.55, "rev-vdW-DF2": 1.55, "optB88-vdW": 1.56, "spread": "0.01 eV (1%)"}, "top_eV": {"r²SCAN+rVV10": 0.33, "rev-vdW-DF2": 0.57, "optB88-vdW": 0.41, "spread": "0.24 eV (73%)"}, "vibrations": "calculated", "log10_prefactor_per_second_at_250_C": 12.3, "notes_on_the_results": {"doubts": ["By r²SCAN+rVV10 at 250 °C its H could return within a second, so its rate holds only if that H is carried off."]}}, "log10_rate_of_the_fastest_reaction_per_site_per_second": {"r²SCAN+rVV10": [-4.5, -4.0], "rev-vdW-DF2": [-7.8, -6.7, -5.9], "optB88-vdW": [-5.9, -4.6]}, "other_reactions": [{"equation": "SiMe₃(NMe₂) → C₅H₁₄NSi* + H*, by C–H scission, with the H going to the face's N", "r²SCAN+rVV10": {"top_eV": -0.11}, "notes_on_the_results": {"doubts": ["At 250 °C its product mostly falls back."]}}, {"equation": "SiMe₃(NMe₂) → SiMe₃* + NMe₂*", "r²SCAN+rVV10": {"top_eV": 0.04}, "notes_on_the_results": {"doubts": ["At 250 °C its product mostly falls back."]}}]}, "SiO₂": {"cell": "1.45 nm², 101 atoms before the gas, 1×1 k-points and 540 eV", "whole_molecule": {"held_by": "1 hydrogen bond between its N and the face's H", "shortest_distances_Å": {"its N to the face's H": 1.61}, "its_most_stretched_bond": "Si–N, by 3%", "bader_charge_of_the_bound_molecule_e": 0.12, "binding_energy_eV": {"r²SCAN+rVV10": -1.08, "rev-vdW-DF2": -1.06, "optB88-vdW": -1.3, "HSE06-D3(BJ)": -1.18, "ωB97M-V": -1.06, "spread": "0.24 eV (22%)"}, "vibrations": "calculated", "desorption": {"log10_prefactor_per_second_at_250_C": 18.4, "log10_rate_constant_per_second": {"r²SCAN+rVV10": [6.5, 8.8, 10.3], "rev-vdW-DF2": [6.8, 9.0, 10.5], "optB88-vdW": [4.0, 6.7, 8.6], "HSE06-D3(BJ)": [5.4, 7.9, 9.6], "ωB97M-V": [6.9, 9.1, 10.6], "spread": [2.9, 2.4, 2.0]}}}, "fastest_reaction_by_r²SCAN+rVV10_at_250_C": {"equation": "O–H* + SiMe₃(NMe₂) → O–SiMe₃* + HNMe₂", "doubts": ["Some of these results are doubtful; see the notes after them."], "sort": "exchange of its NMe₂ with the face's O–H", "lengths_at_its_top_Å": {"O–H, parting": 2.16, "H–N, forming": 1.02, "Si–O, forming": 1.93}, "barrier_eV": {"r²SCAN+rVV10": 0.45, "rev-vdW-DF2": 0.48, "optB88-vdW": 0.43, "HSE06-D3(BJ)": 0.54, "ωB97M-V": 0.38, "spread": "0.16 eV (36%)"}, "top_eV": {"r²SCAN+rVV10": -0.64, "rev-vdW-DF2": -0.59, "optB88-vdW": -0.87, "HSE06-D3(BJ)": -0.64, "ωB97M-V": -0.68, "spread": "0.28 eV (44%)"}, "reaction_energy_with_the_by_product_in_the_gas_eV": {"r²SCAN+rVV10": -0.99, "rev-vdW-DF2": -0.92, "optB88-vdW": -1.02, "HSE06-D3(BJ)": -1.01, "ωB97M-V": -1.0, "spread": "0.10 eV (10%)"}, "desorption_barrier_of_the_by_product_eV": {"r²SCAN+rVV10": 0.51, "rev-vdW-DF2": 0.47, "optB88-vdW": 0.66, "HSE06-D3(BJ)": 0.54, "ωB97M-V": 0.54, "spread": "0.19 eV (37%)"}, "vibrations": "calculated", "log10_prefactor_per_second_at_250_C": 12.1, "notes_on_the_results": {"doubts": ["An approximate top stands in for its transition state, so its rate is rough.", "Its top is a saddle that a separate search of ours found, and wasn't converged again here."]}}, "log10_rate_of_the_fastest_reaction_per_site_per_second": {"r²SCAN+rVV10": [4.4, 3.3, 2.6], "rev-vdW-DF2": [3.8, 2.8, 2.2], "optB88-vdW": [5.2, 5.1, 4.4], "HSE06-D3(BJ)": [4.1, 3.3, 2.6], "ωB97M-V": [4.8, 3.7, 2.9], "spread": [1.4, 2.3, 2.2]}}}, "inhibitor_layers": {"TiN(100)": {"form": "a layer of SiC₅H₁₄N from SiMe₃(NMe₂), held by C–Ti and N–Ti bonds (SiMe₃(NMe₂) → SiC₅H₁₄N* + ½ H₂)", "doubts": ["Some of these results are doubtful; see the notes after them."], "molecules_in_the_cell": 4, "molecules_per_nm2": 2.2, "height_Å": 5.5, "bonds_to_the_face": {"C–Ti": {"for_each_molecule": 1.0, "mean_Å": 2.22}, "N–Ti": {"for_each_molecule": 1.0, "mean_Å": 2.41}}, "share_of_the_face_hidden_from_above": 0.92, "widest_opening_from_above_Å": 1.5, "widest_opening_with_one_missing_Å": 5.3, "energy_of_adding_the_first_eV": {"r²SCAN+rVV10": -0.99, "rev-vdW-DF2": -0.67, "optB88-vdW": -0.88, "spread": "0.32 eV (32%)"}, "notes_on_the_results": {"doubts": ["By r²SCAN+rVV10 this form wouldn't be taken up in 100 s at 100 Pa and then stay for a second, between 100 and 300 °C, so the layer may not form.", "The program warned of the cell with 1 molecule (density in vacuum).", "The program warned of the cell with 2 molecules (density in vacuum).", "The program warned of the cell with 3 molecules (density in vacuum).", "The program warned of the cell with 4 molecules (density in vacuum).", "The program warned of the cell with 5 molecules (density in vacuum).", "The program warned of the layer with a hole (density in vacuum)."]}}, "SiO₂": {"form": "a layer of SiC₃H₉ from SiMe₃(NMe₂), held by Si–O bonds, in place of some of the face's H (SiMe₃(NMe₂) + H* → SiC₃H₉* + C₂H₇N)", "molecules_in_the_cell": 4, "molecules_per_nm2": 2.8, "height_Å": 3.1, "bonds_to_the_face": {"Si–O": {"for_each_molecule": 1.0, "mean_Å": 1.67}}, "share_of_the_face_hidden_from_above": 0.79, "widest_opening_from_above_Å": 3.2, "widest_opening_with_one_missing_Å": 5.1, "face's_protons_left_in_the_cell": {"O–H": 2}, "energy_of_adding_the_first_eV": {"r²SCAN+rVV10": -1.06, "rev-vdW-DF2": -0.97, "optB88-vdW": -1.11, "HSE06-D3(BJ)": -1.12, "ωB97M-V": -1.06, "spread": "0.15 eV (14%)"}, "loss_by_heat": {"equation": "C₃H₉OSi* + H* → C₃H₁₀OSi", "doubts": ["Some of these results are doubtful; see the notes after them."], "top_eV": {"r²SCAN+rVV10": 1.49, "rev-vdW-DF2": 1.39, "optB88-vdW": 1.46, "HSE06-D3(BJ)": 1.59, "ωB97M-V": 1.52, "spread": "0.20 eV (13%)"}, "reaction_energy_with_the_by_product_in_the_gas_eV": {"r²SCAN+rVV10": 2.16, "rev-vdW-DF2": 1.95, "optB88-vdW": 2.21, "HSE06-D3(BJ)": 2.31, "ωB97M-V": 2.17, "spread": "0.36 eV (17%)"}, "vibrations": "calculated and estimated", "log10_rate_per_molecule_per_second": {"r²SCAN+rVV10": [-5.6, -1.4, 1.1], "rev-vdW-DF2": [-3.7, -0.4, 1.9], "optB88-vdW": [-6.0, -1.5, 1.2], "HSE06-D3(BJ)": [-7.2, -2.5, 0.2], "ωB97M-V": [-5.7, -1.7, 0.8], "spread": [3.5, 2.1, 1.7]}, "notes_on_the_results": {"doubts": ["Its top has no imaginary vibration among the atoms that were moved, so it's very flat, or needs more of the face to move.", "A path with a saddle 0.28 eV lower was passed over, for its poorer product or its other stages.", "The step C₃H₉OSi* + H* → C₃H₁₀OSi uses up a cell's 2 remaining acidic H, so by itself it can take at most 2 of its 4 molecules, and only thins the layer.", "The layer is crowded, in that its weakest molecule gains 0.4 eV less than a lone one in r²SCAN+rVV10. Any one molecule's loss can relieve that, so a fast loss may only thin the layer."]}}, "loss_by_H₂O": {"equation": "C₃H₉Si* + H₂O → C₃H₁₀OSi + H*", "doubts": ["Some of these results are doubtful; see the notes after them."], "top_eV": {"rev-vdW-DF2": 1.15, "HSE06-D3(BJ)": 1.27, "ωB97M-V": 1.22}, "reaction_energy_with_the_by_product_in_the_gas_eV": {"rev-vdW-DF2": 0.29, "optB88-vdW": 0.51, "HSE06-D3(BJ)": 0.46, "ωB97M-V": 0.45}, "vibrations": "calculated", "log10_rate_per_molecule_per_second": {"rev-vdW-DF2": [-12.5, -9.8], "HSE06-D3(BJ)": [-14.0, -11.0, -9.0], "ωB97M-V": [-13.4, -10.5, -8.6]}, "notes_on_the_results": {"doubts": ["The layer is crowded, in that its weakest molecule gains 0.4 eV less than a lone one in r²SCAN+rVV10. Any one molecule's loss can relieve that, so a fast loss may only thin the layer."]}}}}, "precursor_on_a_full_layer": {"TiN(100)": "It wasn't calculated, since this layer isn't shown to stay at any of these temperatures, by any of the methods.", "SiO₂": {"note": "These take the layer as given, though r²SCAN+rVV10 doesn't show it to stay at 350 °C.", "cell": "1.45 nm², with 149 atoms in the slab and its layer, 1×1 k-points and a cutoff of 540 eV", "whole_molecule": {"held_by": "bonding of its Ga to an inhibitor's C", "shortest_distances_Å": {"its Ga to an inhibitor's C": 2.39}, "height_of_its_Ga_above_the_undisturbed_layer's_highest_heavy_atom_Å": 0.1, "bader_charge_of_the_bound_molecule_e": -0.11, "binding_energy_eV": {"r²SCAN+rVV10": -0.68, "rev-vdW-DF2": -0.54, "optB88-vdW": -0.73, "HSE06-D3(BJ)": -0.76, "ωB97M-V": -0.68, "spread": "0.22 eV (32%)"}, "vibrations": "estimated", "desorption": {"log10_prefactor_per_second_at_250_C": 18.1, "log10_rate_constant_per_second": {"r²SCAN+rVV10": [9.7, 11.3, 12.4], "rev-vdW-DF2": [11.4, 12.7, "at once"], "optB88-vdW": [9.1, 10.8, 12.0], "HSE06-D3(BJ)": [8.8, 10.6, 11.8], "ωB97M-V": [9.7, 11.3, 12.4], "spread": [2.6, 2.1, null]}}}, "fastest_reaction_by_r²SCAN+rVV10_at_250_C": {"equation": "O–H* + GaCl₃ → O–GaCl₂* + HCl", "doubts": ["Some of these results are doubtful; see the notes after them."], "sort": "exchange of its Cl with the face's O–H", "lengths_at_its_top_Å": {"O–H, parting": 1.22, "H–Cl, forming": 1.53, "Ga–O, forming": 1.9}, "barrier_eV": {"r²SCAN+rVV10": 0.8, "rev-vdW-DF2": 0.98, "optB88-vdW": 0.91, "HSE06-D3(BJ)": 1.03, "ωB97M-V": 0.75, "spread": "0.28 eV (35%)"}, "top_eV": {"r²SCAN+rVV10": 0.11, "rev-vdW-DF2": 0.44, "optB88-vdW": 0.17, "HSE06-D3(BJ)": 0.27, "ωB97M-V": 0.07, "spread": "0.37 eV (336%)"}, "reaction_energy_with_the_by_product_in_the_gas_eV": {"r²SCAN+rVV10": -0.14, "rev-vdW-DF2": 0.11, "optB88-vdW": -0.08, "HSE06-D3(BJ)": -0.14, "ωB97M-V": -0.27, "spread": "0.38 eV (271%)"}, "desorption_barrier_of_the_by_product_eV": "The products lie under 0.1 eV higher apart than where the path ended, which may be a strained state.", "vibrations": "calculated and from the clean face and estimated", "log10_prefactor_per_second_at_250_C": 13.1, "notes_on_the_results": {"doubts": ["Other bonds changed too, or an inhibitor was pushed up, and the energies include that."]}}, "log10_rate_of_the_fastest_reaction_per_site_per_second": {"r²SCAN+rVV10": [-1.7, -1.6, -1.5], "rev-vdW-DF2": [-5.6, -4.8, -4.1], "optB88-vdW": [-2.4, -2.2, -2.0], "HSE06-D3(BJ)": [-3.6, -3.1, -2.7], "ωB97M-V": [-1.2, -1.1, -1.1], "spread": [4.4, 3.7, 3.0]}, "other_reactions": [{"equation": "O–[C₃H₉Si]* + GaCl₃ → O–GaCl₂* + [C₃H₉Si]Cl, where the inhibitor's group is in square brackets", "r²SCAN+rVV10": {"top_eV": 0.84, "reaction_energy_with_the_by_product_in_the_gas_eV": -0.01}}]}}, "precursor_on_a_layer_with_one_molecule_missing": {"TiN(100)": "It wasn't calculated, since this layer isn't shown to stay at any of these temperatures, by any of the methods.", "SiO₂": {"note": "These take the layer as given, though r²SCAN+rVV10 doesn't show it to stay at 350 °C.", "cell": "1.45 nm², with 137 atoms in the slab and its layer, 1×1 k-points and a cutoff of 540 eV", "whole_molecule": {"held_by": "bonding of its Ga to the face's O", "shortest_distances_Å": {"its Ga to the face's O": 2.01}, "height_of_its_Ga_above_the_undisturbed_layer's_highest_heavy_atom_Å": -0.3, "bader_charge_of_the_bound_molecule_e": -0.08, "binding_energy_eV": {"r²SCAN+rVV10": -1.09, "rev-vdW-DF2": -0.86, "optB88-vdW": -1.05, "HSE06-D3(BJ)": -1.11, "ωB97M-V": -1.1, "spread": "0.25 eV (23%)"}, "vibrations": "estimated", "desorption": {"log10_prefactor_per_second_at_250_C": 17.9, "log10_rate_constant_per_second": {"r²SCAN+rVV10": [4.5, 7.1, 8.8], "rev-vdW-DF2": [7.3, 9.3, 10.7], "optB88-vdW": [5.0, 7.4, 9.1], "HSE06-D3(BJ)": [4.3, 6.9, 8.7], "ωB97M-V": [4.4, 7.0, 8.7], "spread": [3.0, 2.4, 2.0]}}}, "fastest_reaction_by_r²SCAN+rVV10_at_250_C": {"equation": "O–H* + GaCl₃ → O–GaCl₂* + HCl", "sort": "exchange of its Cl with the face's O–H", "lengths_at_its_top_Å": {"O–H, parting": 1.23, "H–Cl, forming": 1.52, "Ga–O, forming": 1.91}, "barrier_eV": {"r²SCAN+rVV10": 0.81, "rev-vdW-DF2": 0.85, "optB88-vdW": 0.83, "HSE06-D3(BJ)": 0.94, "ωB97M-V": 0.91, "spread": "0.13 eV (16%)"}, "top_eV": {"r²SCAN+rVV10": -0.28, "rev-vdW-DF2": -0.01, "optB88-vdW": -0.22, "HSE06-D3(BJ)": -0.17, "ωB97M-V": -0.18, "spread": "0.27 eV (96%)"}, "reaction_energy_with_the_by_product_in_the_gas_eV": {"r²SCAN+rVV10": -0.17, "rev-vdW-DF2": 0.04, "optB88-vdW": -0.12, "HSE06-D3(BJ)": -0.12, "ωB97M-V": -0.22, "spread": "0.26 eV (153%)"}, "desorption_barrier_of_the_by_product_eV": {"r²SCAN+rVV10": 0.44, "rev-vdW-DF2": 0.41, "optB88-vdW": 0.48, "HSE06-D3(BJ)": 0.45, "ωB97M-V": 0.39, "spread": "0.09 eV (20%)"}, "vibrations": "calculated and from the clean face and estimated", "log10_prefactor_per_second_at_250_C": 13.1}, "log10_rate_of_the_fastest_reaction_per_site_per_second": {"r²SCAN+rVV10": [3.1, 2.5, 2.0], "rev-vdW-DF2": [0.1, -0.1, -0.2], "optB88-vdW": [2.5, 2.0, 1.5], "HSE06-D3(BJ)": [1.7, 1.5, 1.1], "ωB97M-V": [1.9, 1.6, 1.2], "spread": [3.0, 2.6, 2.2]}, "other_reactions": [{"equation": "O–[C₃H₉Si]* + GaCl₃ → O–GaCl₂* + [C₃H₉Si]Cl, where the inhibitor's group is in square brackets", "r²SCAN+rVV10": {"top_eV": 0.49, "reaction_energy_with_the_by_product_in_the_gas_eV": -0.1}}]}}, "comparison": {"about": "These are calculated steps on ideal slabs, and no forecast of whether or where a film grows, even where the methods agree. A rule that we built on such steps called 22 of 50 published cases of selective deposition rightly (44%), where always saying “no selectivity” gets 25. What follows comes from the same states as the rates above. The precursor's uptake is how often an empty site gains it for at least a second. Where the bound molecule stays that long, every collision is assumed to count, less any that a calculated saddle before that state turns back. Otherwise it's the collisions times the chance of its likeliest reaction that leaves its central atom there. It has a range where a product can fall back or carry that atom off, or where the whole molecule, if it ignored its neighbours, would fill most sites but leaves within a second, as the further step that uses that state up takes a second or no time. Where r²SCAN+rVV10 has a by-product leave within that second, its calculated exit is the further step, and gives no range. By our own criterion the inhibitor stays where a lone molecule takes the layer's form within 100 s at 100 Pa, and then can't return to the gas within a second. A form that loses an H to a metal, or an acidic one to a bare metallic nitride's N or a metal's adsorbed O (whose hop to the metal is assumed), stays instead unless it's over 0.2 eV uphill in free energy, with that H adsorbed or gone as H₂ at 0.1 Pa, and always where we lack the H's energy. The layer is then taken to be complete, unless heat removes one of its molecules, or takes one over the top of a scission on a metal (other than a β hydrogen's), within a second, which may only thin it, and the precursor then has no rate. Nor has it where a form that wouldn't last crosses such a top, or loses one of two fragments other than H, sooner than it returns to the gas. Otherwise, where no form stays the surface is taken to be clean, though a few molecules may still break there, and where only another form does, whose layer wasn't calculated, the precursor has no rate. A layer is full by our own cut-off on what a further molecule gains, and a missing molecule's site is as it was before the inhibitor came. Further bonds, cross-links and reactions of a molecule's leftover ligands are left out, and only a few sorts of loss were searched. A form that has given off a by-product is assumed not to return, though on a hydroxylated oxide it might, by taking a neighbouring OH's proton.", "the_inhibitor's_fate": {"TiN(100)": {"r²SCAN+rVV10": ["reacts too slowly to stay", "reacts too slowly to stay", "reacts too slowly to stay"], "rev-vdW-DF2": ["reacts too slowly to stay", "reacts too slowly to stay", "reacts too slowly to stay"], "optB88-vdW": ["reacts too slowly to stay", "reacts too slowly to stay", "reacts too slowly to stay"]}, "SiO₂": {"r²SCAN+rVV10": ["stays", "stays", "is thinned by heat"], "rev-vdW-DF2": ["stays", "stays", "is thinned by heat"], "optB88-vdW": ["stays", "stays", "is thinned by heat"], "HSE06-D3(BJ)": ["stays", "stays", "is thinned by heat"], "ωB97M-V": ["stays", "stays", "is thinned by heat"]}}, "log10_of_the_precursor's_uptake_on_TiN(100)_over_that_on_SiO₂": {"without the inhibitor": {"r²SCAN+rVV10": [0.0, 0.1, 0.4], "rev-vdW-DF2": [1.0, 1.5, 2.0], "optB88-vdW": [0.2, 0.6, 1.2], "spread": [1.0, 1.4, 1.6]}}, "at_250_C": {"the inhibitor": "By r²SCAN+rVV10, on TiN(100) the inhibitor reacts too slowly to stay, and on SiO₂ it stays. On TiN(100) the inhibitor would react in about 10^4.5 s, so a longer dose or a slightly lower barrier would leave some of it. On SiO₂ the inhibitor's own barrier is rough, as its top is no saddle. On SiO₂ heat removes a better-held molecule of the layer in very roughly 10^1 s (C₃H₉OSi* + H* → C₃H₁₀OSi, +2.2 eV), but that uses up the acidic H, and so only thins it. What that leaves can differ from the calculated gap. On SiO₂ one more molecule would still lower the free energy, by about 0.5 eV. On SiO₂ our full layer is denser than most measured trimethylsilyl layers on silica, so a real one may block far less.", "without the inhibitor": "By r²SCAN+rVV10, on TiN(100) the precursor binds by 3.4 eV and stays, and is assumed to be taken up at every collision, which is an upper limit, as any barrier on its way in is left out. On TiN(100) its bound state already has a bond far longer than in the gas, and so is partly reacted. On SiO₂ the precursor is taken up by reacting (O–H* + GaCl₃ → O–GaCl₂* + HCl), at about 10^4 s⁻¹. Its calculated uptake is within tenfold on the two by r²SCAN+rVV10 and optB88-vdW, but at least tenfold faster on TiN(100) by rev-vdW-DF2. It's over 1 s⁻¹ on both by all 3 methods."}}, "run_times": {"about": "Measured hours of all the calculations that this pair draws on, most of which other records share. A card is a GPU.", "programs": ["dft", "dft", "PET-MAD-S 1.6.0", "simple-dftd3 1.7"], "r²SCAN+rVV10": {"core_hours": 687.47}, "rev-vdW-DF2": {"core_hours": 65.6}, "optB88-vdW": {"core_hours": 100.9}, "HSE06-D3(BJ)": {"core_hours": 42.77, "card_hours": 0.13}, "ωB97M-V": {"core_hours": 96.46, "card_hours": 0.23}, "searches, and other runs": {"core_hours": 374.3, "card_hours": 0.18}}}